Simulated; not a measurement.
{"property": "migration barrier of a dopant or an impurity", "host": "Cu2O", "host_structure": "cuprite", "guest": "Al", "defect": "interstitial Al", "charge": 1, "unpaired_electrons": 0, "choice_of_charge": "A rough first look in r²SCAN tried the charges +3 and +1. This one was taken as the lowest of those over part of the gap. It needn't be the stable one at a given Fermi level.", "definition": "The highest point of the lowest path that was found on which the guest can travel without end in at least one direction, counted from the defect's lowest form (a form is a relaxed local minimum), at a fixed charge and spin. As for diffusion in equilibrium, the path needn't pass through that form, though a guest that starts there has to get out of it first. The guest may take a host atom's site while that atom stays beside it (within 3.3 Å for the lowest form, unless the path has a lower one, and about 4.7 Å on the way, or 0.3 Å more in the larger cell). It leaves out the energy to form the defect, and any trapping at others.", "method": "Plane-wave PAW DFT in our DFT code, on the host's r²SCAN lattice, with the supercell fixed and all atoms free. Forms were relaxed from many starts and joined by climbing-image elastic bands, in r²SCAN at 420 eV, in 96 sites with one mean-value k-point. The search then went on from its low forms and hops in 192 sites with one mean-value k-point. In all it took 245 relaxations and 284 bands in r²SCAN. r²SCAN's barrier is from single points on the deciding structures, at 520 eV with 2×2×2 k-points. HSE06's adds to each of those the change from r²SCAN to HSE06 in the 96-site cell, where both relaxed the forms and the bands. HSE06 had no search of its own. The barrier has no spin polarisation. Single points at 420 eV, with the searches' k-points, then tested the lowest form and the highest saddle against r²SCAN's triplet and, if that lay under 2.5 eV above, against a start with opposite spins. Warnings about magnetism can come from those. A charged cell has a uniform background, and no correction, which would nearly cancel in a barrier. There is no zero-point, thermal, spin–orbit or added dispersion term.", "known_errors": "Against measured barriers of interstitials, r²SCAN missed 13 in covalent semiconductors, mostly silicon, by 0.11 eV on average (at worst 0.75 too low); 5 of H, Li and He in TiO₂, SnO₂ and In₂O₃ by 0.42 eV on average (at worst 1.15 too low); and 10 loosely measured ones, most in nitrides, by 0.43 eV on average (at worst 1.15 too low). HSE06 did about as well. None was of a halogen or in HfO₂, ZrO₂ or Al₂O₃, and a measured barrier can include trapping or be along a harder direction. The search can miss a lower form or path. A second one, with other random starts and twice the effort, moved 3 of 97 barriers by over 0.1 eV. VASP, on the same structures, came within 0.02 eV of 18 r²SCAN barriers of closed-shell defects in hosts with a gap, on average, and 0.11 at worst.", "doubts": ["Some of these results are doubtful; see the notes after them."], "migration_barrier_eV": {"r2SCAN": 0.63, "HSE06": 0.84}, "r2SCAN_barrier_is_for_travel": "in all three dimensions", "directions": {"about": "These are r²SCAN's as relaxed, and those by extent count from form A. Directions and planes are in the conventional cell, and stand for their equivalents, which together may span more dimensions than one path does. All but the lowest had a lighter search, and so are upper bounds.", "r2SCAN_barriers_by_extent_of_travel_eV": {"in all three dimensions": 0.63}}, "path": {"about": "Structures and energies here are r²SCAN's as relaxed, before the final single points, and energies count from form A. A letter stands for all of a form's copies by symmetry, and a hop may be taken either way. Up to five of the lowest forms are listed, with those on the path. Other atoms than those named may lie well off their sites.", "forms": {"A": {"r2SCAN_energy_eV": 0.0, "is": "Al between the sites, with a displaced Cu atom 3.0 Å from it. Nearest to the guest are 4 O at 1.73 to 1.83 Å."}, "B": {"r2SCAN_energy_eV": 0.0, "is": "Al between the sites, with a displaced Cu atom 3.0 Å from it. Nearest to the guest are 4 O at 1.71 to 1.84 Å."}, "C": {"r2SCAN_energy_eV": 0.06, "is": "Al between the sites, with a displaced Cu atom 3.6 Å from it. Nearest to the guest are 4 O at 1.73 to 1.82 Å."}, "D": {"r2SCAN_energy_eV": 0.15, "is": "Al between the sites, with a displaced Cu atom 3.0 Å from it. Nearest to the guest are 5 O at 1.81 to 1.93 Å."}, "E": {"r2SCAN_energy_eV": 0.17, "is": "Al 0.9 Å from a site of Cu, with a displaced O atom 1.7 Å from it, and a host atom on another element's site. Nearest to the guest are 4 O at 1.72 to 1.86 Å."}, "F": {"r2SCAN_energy_eV": 0.21, "is": "Al 0.9 Å from a site of Cu, with a displaced Cu atom 3.2 Å from it. Nearest to the guest are 4 O at 1.72 to 1.79 Å."}, "G": {"r2SCAN_energy_eV": 0.24, "is": "Al between the sites, with a displaced Cu atom 4.3 Å from it. Nearest to the guest are 4 O at 1.76 to 1.83 Å."}, "H": {"r2SCAN_energy_eV": 0.33, "is": "Al between the sites, with a displaced Cu atom 2.9 Å from it. Nearest to the guest are 4 O at 1.76 to 1.80 Å."}, "I": {"r2SCAN_energy_eV": 0.36, "is": "Al 0.7 Å from a site of Cu, with a displaced Cu atom 3.0 Å from it. Nearest to the guest are 4 O at 1.74 to 1.79 Å."}, "J": {"r2SCAN_energy_eV": 0.41, "is": "Al between the sites, with a displaced Cu atom 4.1 Å from it. Nearest to the guest are 4 O at 1.77 to 1.81 Å."}, "K": {"r2SCAN_energy_eV": 0.42, "is": "Al 0.8 Å from a site of Cu, with a displaced Cu atom 3.0 Å from it. Nearest to the guest are 4 O at 1.73 to 1.79 Å."}}, "hops": [{"hop": 1, "between": ["F", "A"], "largest_moves": "Cu by 1.6 Å, Cu by 1.1 Å and Cu by 1.0 Å", "r2SCAN_energies_along_it_eV": [0.21, 0.26, 0.38, 0.49, 0.26, 0.1, 0.0]}, {"hop": 2, "between": ["K", "F"], "largest_moves": "Cu by 1.1 Å and Cu by 1.0 Å", "r2SCAN_energies_along_it_eV": [0.42, 0.45, 0.39, 0.32, 0.25, 0.21]}, {"hop": 3, "between": ["I", "K"], "largest_moves": "O by 1.3 Å", "r2SCAN_energies_along_it_eV": [0.36, 0.36, 0.39, 0.53, 0.41, 0.42]}, {"hop": 4, "between": ["C", "A"], "largest_moves": "Cu by 1.9 Å", "r2SCAN_energies_along_it_eV": [0.06, 0.08, 0.21, 0.07, 0.0]}, {"hop": 5, "between": ["B", "C"], "largest_moves": "Cu by 2.1 Å, Cu by 1.1 Å and Al by 0.5 Å", "r2SCAN_energies_along_it_eV": [0.0, 0.03, 0.11, 0.22, 0.16, 0.11, 0.06, 0.05]}, {"hop": 6, "between": ["B", "B"], "largest_moves": "Al by 1.6 Å", "r2SCAN_energies_along_it_eV": [0.01, 0.06, 0.44, 0.49, 0.57, 0.48, 0.36, 0.05, -0.01]}, {"hop": 7, "between": ["C", "G"], "largest_moves": "Cu by 1.4 Å, Cu by 1.3 Å and Cu by 1.0 Å", "r2SCAN_energies_along_it_eV": [0.06, 0.14, 0.29, 0.34, 0.31, 0.31, 0.3, 0.27]}, {"hop": 8, "between": ["G", "J"], "largest_moves": "Cu by 2.0 Å and Cu by 1.5 Å", "r2SCAN_energies_along_it_eV": [0.24, 0.27, 0.37, 0.46, 0.52, 0.55, 0.49, 0.37, 0.41, 0.41]}, {"hop": 9, "between": ["J", "H"], "largest_moves": "Cu by 1.6 Å, Cu by 1.5 Å and Cu by 1.1 Å", "r2SCAN_energies_along_it_eV": [0.41, 0.48, 0.5, 0.56, 0.63, 0.52, 0.38, 0.33], "is_the_highest": true}], "a_sequence_of_hops_that_repeats": [1, 2, 3, 3, 2, 1, 4, 5, 6, 5, 7, 8, 9, 9, 8, 7, 5, 6, 5, 4], "at_the_highest_saddle": "Nearest to the guest are 4 O at 1.77 to 1.81 Å."}, "r2SCAN_as_relaxed_by_sites_in_the_supercell_eV": {"96": 1.23, "192": 0.63, "96, for the larger cell's form and saddle": 0.27}, "structures": {"about": "The cells are the host's r²SCAN ones. The atoms are those within 4.5 Å of the guest, in Å from it, as r²SCAN relaxed them. The saddle needn't lie beside the lowest form.", "space_group": "Pn-3m (224)", "conventional_cell_ang": [[4.246, 0.0, 0.0], [0.0, 4.246, 0.0], [0.0, 0.0, 4.246]], "supercell_ang": [[8.491, 8.491, 8.491], [-8.491, 8.491, -8.491], [-8.491, 8.491, 8.491]], "lowest_form": ["Al 0.00 0.00 0.00", "O -1.16 -1.20 -0.47", "O -0.95 1.50 -0.02", "O 0.74 -0.45 1.57", "O 1.04 -0.02 -1.50", "Cu -2.45 0.76 -1.07", "Cu 2.47 0.97 -0.90", "Cu 1.95 -1.79 1.02", "Cu -0.08 -2.92 -0.41", "Cu -0.09 2.83 -1.01", "Cu -1.01 -1.72 -2.26", "Cu -0.01 0.67 -2.95", "Cu -0.17 -1.61 2.81", "Cu -2.15 -2.35 1.05", "Cu 1.81 0.49 2.82", "Cu -2.12 2.48 1.05", "Cu 1.81 -1.38 -2.61", "Cu 2.19 2.77 1.14", "O -3.12 -0.82 1.87", "Cu -2.27 0.31 3.04", "O 3.55 1.92 0.23", "Cu -0.21 2.54 3.16", "O -3.53 -0.43 -2.06", "O 3.14 -2.83 0.08", "O 0.85 3.60 2.09", "Cu -4.24 0.37 1.00"], "highest_saddle": ["Al 0.00 0.00 0.00", "O -1.25 -1.24 -0.18", "O -0.05 1.10 1.38", "O 1.58 -0.86 0.05", "O -0.06 0.91 -1.56", "Cu 1.03 -2.36 -1.01", "Cu 1.01 2.38 -1.04", "Cu -2.85 -0.18 0.07", "Cu -0.28 0.01 3.02", "Cu 0.84 -0.01 -2.92", "Cu 2.92 0.06 -0.89", "Cu -1.82 -1.72 1.79", "Cu -2.11 1.58 1.63", "Cu 2.65 -1.94 1.15", "Cu -1.20 1.94 -2.65", "Cu 0.82 2.15 2.69", "Cu -2.68 -2.30 -0.91", "O -0.28 -3.34 -1.91", "O -0.49 -3.12 2.22", "O -2.29 3.13 0.40", "Cu 2.99 2.27 1.18", "O 1.96 3.41 0.17", "Cu -1.24 -2.23 -3.04", "Cu 0.66 -2.23 3.33", "Cu -3.41 2.15 -0.70", "Cu -2.61 0.03 3.32", "Cu 2.81 -0.06 3.31", "Cu 0.65 -4.17 1.21", "Cu -1.26 4.15 -0.72", "Cu -3.40 0.03 -2.82"]}, "notes_on_the_results": {"doubts": ["The r²SCAN search in the smaller supercell gave a path whose top lies 0.6 eV above this path's highest saddle in that same cell. The larger one's search is lighter, so a still lower path is likelier than usual.", "r²SCAN's barrier changed by +0.35 eV from the smaller supercell to the larger, so it may not be converged in the cell's size.", "In r²SCAN a form with the displaced host atom further from the guest, or the host further rearranged, lies up to 0.2 eV below the lowest compact form. It isn't the zero here, so the barrier may be too low by that much, or the defect may break up before it travels."]}, "warnings_in_any_run_including_those_set_aside": {"cutoff_below_recommended": "The cutoff of 420 eV is below the recommended 500 eV.", "neb_end_point": "The last end point has a residual force of 0.161 eV/Å, so the barrier from this end point is underestimated.", "barrier_in_doubt": "The path is highest at an end point, so it has no barrier, to the accuracy of force_tolerance.", "lost_moment": "An atom or the cell lost its initial magnetic moment."}, "run_times": ["a first look at one charge, with several r²SCAN relaxations side by side, in our DFT code (97 atoms): 324 s on 16 vCPUs (AMD EPYC).", "a stretch of the search, which is many r²SCAN relaxations and elastic bands, in our DFT code, 20 runs (97 to 193 atoms): 2,400 to 7,400 s each on 16 vCPUs (AMD EPYC).", "r²SCAN single point, in our DFT code, 2 runs (97 atoms): 35 to 40 s each on 16 vCPUs (AMD EPYC).", "r²SCAN single point, at the higher cutoff and on the finer mesh, in our DFT code, 6 runs (193 atoms): 306 to 353 s each on 16 vCPUs (AMD EPYC).", "relaxations in r²SCAN and then in HSE06, in our DFT code, 3 runs (97 atoms): 167 to 218 s each on 16 vCPUs (AMD EPYC).", "elastic bands in r²SCAN and then in HSE06, with their ends' relaxations, in our DFT code, 3 runs (97 atoms): 1,194 to 1,493 s each on 16 vCPUs (AMD EPYC).", "HSE06 single point, in our DFT code (97 atoms): 143 s on 16 vCPUs (AMD EPYC).", "r²SCAN single points that test a closed shell against spin-polarised states, in our DFT code (193 atoms): 792 s on 16 vCPUs (AMD EPYC).", "r²SCAN and HSE06 single points that test a closed shell against spin-polarised states, in our DFT code, 2 runs (97 atoms): 760 to 808 s each on 16 vCPUs (AMD EPYC)."]}